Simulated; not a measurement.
{"property": "core-level binding energies and their shifts (XPS)", "surface": "bare GaN(10-10)", "species": "Cl2 (chlorine), adsorbed whole. 1 of its Cl is bonded to 1 Ga of the surface.", "structure_from": "r²SCAN+rVV10 in our DFT code relaxed it, after a search with a learned potential. It's the lowest structure found in which the adsorbate stays whole, but the search also met a lower product of a reaction. In that functional it lies at -0.91 eV from the clean slab and the free adsorbate.", "series": ["Core levels after adsorption of chlorinating gases on bare GaN(10-10), changing the gas", "Core levels after adsorption of Cl2 on the bare nonpolar faces of hexagonal semiconductors, changing the compound"], "slab": "The slab was cut from the bulk crystal, with 4 bilayers and a bare, relaxed back. The lowest 2 are held. Here its cell has 48 Ga, 48 N and 2 Cl in all, on 0.99 nm², which makes 1.01 of the added species per nm².", "definition": "A binding energy is the energy that takes one electron out of that atom's core shell, with the other electrons relaxed and the nuclei held, as in the main line of an X-ray photoelectron spectrum (XPS). It counts from the clean face's vacuum level, with the substrate's own lines held where they are on the clean face, as spectra are aligned in practice. A measured spectrum counts from the sample's Fermi level, and so lies several eV lower, so it's the distances between the lines here, the substrate's included, that compare with one. A shift is this line less the other, so that a positive one is a higher binding energy. Its initial-state part is the change in the depth of the shell's Kohn–Sham level without a hole, and its final-state part is the rest, which is negative where the hole is better screened. Satellites, multiplets and vibrations are left out.", "method": "Plane-wave PAW DFT in VASP 6.6.1, in r²SCAN, HSE06 and PBEsol, all on that one structure, with a cutoff of 450 eV, real-space projectors, Gaussian smearing of 0.05 eV, the Γ point, and the Coulomb kernel cut off across the vacuum. The PAW files are Ga_d, N_GW and Cl_GW. Each energy is the difference of two self-consistent total energies, with and without the hole (ΔSCF). The hole is spherical and has no spin, and the rest of the core is frozen. The runs have no spin. The electron leaves the slab. Our own classical correction turns the thin slab, with a hole in every cell, into a thick solid with one hole. It treats the hole as a charge in a layered dielectric (after Komsa and Pasquarello, Phys. Rev. Lett. 110, 095505, 2013), whose permittivity is the slab's own answer to a field in r²SCAN. With a hole the bands' fillings are held, with few or no empty bands, so VASP's warnings of too few bands and of their order are expected. The energy is minimised until a step gains under 3 meV, or for at most 16 steps (twice, if those still gain over 30), in PBEsol from the ground state's orbitals, and then in each other functional from the last one's. That aims at the state which grows out of the ground state, though where the hole pulls an empty level down, electrons can drift into it. Charges are Bader's, from critic2, and count the hole's own. They're only a rough guide to a shift, since a hole makes its atom's basin swell, and the border between two atoms of one element moves easily. So a species' gain of Bader electrons overstates what the hole draws from the slab, most of all where its atom is bonded to the surface. A bond here is a distance within about 0.4 Å of the sum of two covalent radii.", "scale": "The calculation gives only differences, so each functional is made to match one measured line of each element, which no shift depends on: Cl 2p3/2 at 207.39 eV in HCl gas (as given by Beach, 1985); Ga 2p3/2 at 1116.4 eV from the Fermi level in gallium (as given by the X-Ray Data Booklet), with HSE06 made to match r²SCAN on GaMe3 gas instead; N 1s at 405.52 eV in NH3 gas (as given by Jana and Herbert, 2023). ", "known_errors": "Our lab check was on OH, water and small molecules on oxides, half of them on TiO₂. r²SCAN missed 14 measured shifts between two lines of one element in one sample by 0.30 eV on average, or 11% of their mean size (HSE06 by 0.31 eV and PBEsol by 0.29 eV), and by 1.1 at most, and had the right sign in 14 of the 14 of 0.2 eV or more. It missed 4 distances between lines of unlike elements by 0.34 eV on average, or 0.16% (HSE06 by 0.26 eV and PBEsol by 0.53 eV), and by 0.5 at most. That met our own marks. It had no case like this one, with such a species on this sort of substrate, so these values' errors may be larger. The scale of Ga is set in a metallic crystal, and carries over to other materials less well. On such scales r²SCAN's binding energies of gases were off from measurements by -0.1 to +0.1 eV for Sn, -1.2 to -0.3 eV for Ti, -1.1 to -0.3 eV for Cr, +0.3 to +0.4 eV for Fe and +0.2 to +0.9 eV for Co (at most 0.3%), and no other element was tested. A distance between such a line and another element's has that error too, and shifts between like compounds should be surer. On the molecules by which we chose the PAW files, r²SCAN's shifts differed on average from those of all-electron PySCF, whose whole core relaxes, by 0.09 eV for Cl (3%; 7 molecules; 0.03 eV in the final-state part alone), 0.04 eV for Ga (2%; 4 molecules; 0.29 eV in the final-state part alone) and 0.04 eV for N (1%; 8 molecules; 0.02 eV in the final-state part alone). In tests on a few insulators and semiconductors, a line moved by 0.03 eV on average and 0.16 at most with the holes twice as far apart, at the same coverage (21 holes, in PBEsol); by 0.03 eV on average and 0.10 at most with a thicker slab (9 holes, in PBEsol); by 0.01 eV on average and 0.08 at most with a finer k-mesh (15 holes, in PBEsol); by 0.03 eV on average and 0.13 at most with a cutoff of 600 eV and exact projectors (9 holes, in r²SCAN). Between our thin slabs of one compound, the distance of the substrate's own lines from each other varies by up to about 0.4 eV (0.7 in SrTiO₃). No shift of a surface species from a free molecule was checked against measurements, and such a one also has the error of the face's vacuum level. The lines are for this coverage, and include the field of the species in the other cells. In three PBEsol tests outside metals, a quarter of the coverage moved a line by 0.14 to 0.37 eV, or 14 to 27% of the species' change to the vacuum level. A line also depends on its structure: bonds 0.02 Å shorter moved one molecule's Hf 4f by 0.22 eV.", "substrate": {"about": "Its own lines are of a hole on one atom near the clean slab's middle, which is only 5 Å under its outermost atoms, moved by their initial-state shifts to the mean of that element's atoms there.", "binding_energy_eV": {"Ga 2p3/2": {"r²SCAN": 1121.56, "HSE06": 1121.52, "PBEsol": 1121.49}, "N 1s": {"r²SCAN": 401.79, "HSE06": 401.79, "PBEsol": 402.08}}, "electronic_permittivity_in_the_slab's_middle_in_r²SCAN": 5.9, "change_of_the_vacuum_level_from_the_clean_face's_in_r²SCAN_eV": 0.85}, "lines": [{"line": "Cl 2p3/2", "atom": "Cl1", "which_is": "Cl in Cl2, bonded to Cl, and to Ga of the surface", "atoms_like_it_with_itself": 1, "bond_lengths_ang": {"Cl": [2.21], "surface Ga": [2.34]}, "height_over_the_clean_face's_outermost_heavy_atom_ang": 2.0, "doubt": "Its energy was slow to settle, probably as electrons drifted into a level that the hole pulls down. So every functional's value may include some or all of that transfer, and a measured line may be split, or lie higher. ", "binding_energy_eV": {"r²SCAN": 204.71, "HSE06": 204.92, "PBEsol": 204.71}, "shifts": [{"from": "free Cl2's Cl bonded to Cl", "eV": {"r²SCAN": -3.21, "HSE06": -2.98, "PBEsol": -3.2}, "initial-state_part_in_r²SCAN_eV": -0.16, "final-state_part_in_r²SCAN_eV": -3.05}], "in_r²SCAN": {"bader_charge_without_and_with_the_hole_e": [-0.09, 0.23], "species'_gain_of_bader_electrons_with_the_hole": 0.48, "correction_for_the_hole's_images_already_included_eV": 3.34}}, {"line": "Cl 2p3/2", "atom": "Cl2", "which_is": "Cl in Cl2, bonded to Cl", "atoms_like_it_with_itself": 1, "bond_lengths_ang": {"Cl": [2.21]}, "height_over_the_clean_face's_outermost_heavy_atom_ang": 3.8, "doubt": "Its energy was slow to settle, probably as electrons drifted into a level that the hole pulls down. So every functional's value may include some or all of that transfer, and a measured line may be split, or lie higher. ", "binding_energy_eV": {"r²SCAN": 202.46, "HSE06": 202.52, "PBEsol": 202.56}, "shifts": [{"from": "free Cl2's Cl bonded to Cl", "eV": {"r²SCAN": -5.46, "HSE06": -5.37, "PBEsol": -5.35}, "initial-state_part_in_r²SCAN_eV": -2.22, "final-state_part_in_r²SCAN_eV": -3.24}], "in_r²SCAN": {"bader_charge_without_and_with_the_hole_e": [-0.24, 0.2], "species'_gain_of_bader_electrons_with_the_hole": 0.55, "correction_for_the_hole's_images_already_included_eV": 3.52}}, {"line": "Ga 2p3/2", "atom": "Ga3", "which_is": "surface Ga bonded to 3 N, and to Cl of the species", "atoms_like_it_with_itself": 1, "bond_lengths_ang": {"N": [1.87, 1.89, 1.89], "species Cl": [2.34]}, "height_over_the_clean_face's_outermost_heavy_atom_ang": -0.2, "binding_energy_eV": {"r²SCAN": 1122.24, "HSE06": 1122.27, "PBEsol": 1122.1}, "shifts": [{"from": "the substrate's own line", "eV": {"r²SCAN": 0.67, "HSE06": 0.75, "PBEsol": 0.61}, "initial-state_part_in_r²SCAN_eV": 0.65, "final-state_part_in_r²SCAN_eV": 0.02}], "in_r²SCAN": {"bader_charge_without_and_with_the_hole_e": [1.6, 1.88], "correction_for_the_hole's_images_already_included_eV": 3.22}}], "agreement_of_the_functionals": {"shifts_whose_sign_they_agree_on": 3, "shifts_whose_sign_they_disagree_on": 0, "their_mean_span": "0.16 eV, or 5% of the shifts' mean size"}, "clean_face's_top_atoms'_binding_energies_in_r²SCAN_eV": ["Ga bonded to 3 N, 0.3 Å deep: 1122.21", "Ga bonded to 4 N, 0.8 Å deep: 1121.22"], "structure": {"about": "In Å, with z along the outward normal. The atoms with lines are numbered, and the rest of the species and the slab's nearest atoms follow.", "cell_ang": [[10.845, 0.0, 0.0], [-4.937, 9.095, 0.0], [0.0, 0.0, 23.0]], "atoms": ["Cl1 0.00 0.00 0.00", "Cl2 0.62 -1.13 1.79", "Ga3 0.39 -0.74 -2.19", "N -0.50 0.90 -2.08", "N -0.66 -2.15 -2.88", "N 2.15 -0.62 -2.88", "Ga -0.98 -1.54 -4.76", "Ga 1.81 -0.03 -4.76", "Ga -2.23 0.69 -2.81", "Ga 0.62 2.24 -2.80", "Ga 0.27 -3.85 -2.78", "Ga 3.07 -2.33 -2.78", "Ga -2.44 -2.18 -2.22", "Ga 3.14 0.85 -2.22", "N 1.96 -3.63 -2.00", "N 0.73 -1.36 -5.63", "N -1.90 0.16 -4.71", "N 0.89 1.68 -4.71"]}, "run_times": ["the ground state of a slab in VASP, in PBEsol and then r²SCAN and then HSE06, with its answer to a field (98 atoms): 1,311 s on 16 vCPUs (Intel Xeon).", "a core hole of a slab in VASP, in PBEsol and then r²SCAN and then HSE06, 3 runs (98 atoms): 1,210 to 1,304 s each on 16 vCPUs (AMD EPYC, Intel Xeon)."]}